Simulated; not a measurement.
{"property": "how strain changes a point defect's energies", "host": "θ-phase CuAl2", "formula": "CuAl2", "defect": "Ta on a site of Cu", "symbol": "Ta_Cu", "method": "Plane-wave PAW DFT, in a supercell of 96 sites with 6×6×6 k-points, Methfessel–Paxton smearing of 0.2 eV and the defect's own symmetry, at 0 K and without vibrations, dispersion or spin–orbit coupling. It started on that site and was rattled and relaxed, and no other site was searched. PBEsol relaxed the atoms to 0.005 eV/Å without strain, and to 0.01 at each strain of the series. r²SCAN and RPBE each moved the atoms again, without strain. Each method has its own lattice and elastic constants, and its cutoff's middle is 390 eV in PBEsol, 450 eV in r²SCAN and 390 eV in RPBE. Each relaxed cell was searched for lower electronic states of that symmetry. A strained one starts from the unstrained structure and magnetic order, so another form may come lower under strain. Dipoles come from the stress less the perfect supercell's, averaged over the defect's own symmetry.", "known_error": "On about 4×4×4 k-points the main method (PBEsol, or RPBE in Fe, Co and Ni) missed 63 measured volumes of solutes and vacancies in elemental metals by just over 25% of their mean size on average, with every clear sign right, which narrowly fails a mark that was set beforehand. It was worst in iron and for both vacancies that were checked, whose contractions came out about twice the measured ones. No compound was checked. The series' departures from straight lines depend on the k-mesh, and are unsure.", "definitions": "Strain and stress are positive in tension. The conventional cell's a lies along x and its b in the plane of x and y, and tensors are listed as xx, yy, zz, yz, xz and xy. The elastic dipole is minus the formation energy's slope in the strain, with the atoms' chemical potentials fixed. The relaxation volume is that energy's slope in the pressure, where 1 Å³ is 6.24 meV/GPa. It's the crystal's change of volume at a fixed number of sites. An atom's listed neighbours are only its nearest, and may leave out bonds that are over about a tenth longer. Under biaxial strain the crystal is a film on the named plane with a free face, and under uniaxial stress a bar along the named direction with free sides, both by linear elasticity.", "notes": ["In this host the slopes under biaxial strain or uniaxial stress may depend on the k-mesh. In three of eight repeats on a finer k-mesh in non-cubic metals, a single defect's slope under biaxial strain or uniaxial stress moved by 12 to 17%, while its volume held."], "host_crystal": {"space_group": "I4/mcm", "a_b_c_Å": {"PBEsol": [5.999, 5.999, 4.818], "r²SCAN": [6.001, 6.001, 4.8], "RPBE": [6.107, 6.107, 4.913]}, "volume_per_atom_Å3": {"PBEsol": 14.45, "r²SCAN": 14.4, "RPBE": 15.27}, "bulk_modulus_GPa": {"PBEsol": 109, "r²SCAN": 114, "RPBE": 94}, "elastic_constants_in_PBEsol_GPa": {"C11": 186, "C12": 78, "C13": 65, "C33": 194, "C44": 33, "C66": 54}}, "structure_in_PBEsol": {"point_group_within_0.04_Å": "422", "in_words": "One Ta has 2 Cu at 2.47 Å and 8 Al at 2.67 Å, and lies on a site of Cu, which in the perfect crystal has 10 neighbours at a mean 2.53 Å.", "nearest_atoms_Å": ["Ta 0.00 0.00 0.00", "Cu 0.00 0.00 2.47", "Cu 0.00 0.00 -2.47", "Al 2.14 -1.01 1.23", "Al 2.14 1.01 -1.23", "Al 1.01 2.14 1.23", "Al -2.14 1.01 1.23", "Al -1.01 -2.14 1.23", "Al 1.01 -2.14 -1.23", "Al -1.01 2.14 -1.23", "Al -2.14 -1.01 -1.23"]}, "Bader_charges_and_volumes_in_PBEsol": "Ta -1.21 e and 23.4 Å³; the perfect host's Al +0.90 e and 11.9 Å³; the perfect host's Cu -1.81 e and 19.5 Å³", "elastic_dipole_eV": {"PBEsol": [9.1, 9.1, 10.6, 0.0, 0.0, 0.0], "r²SCAN": [10.0, 10.0, 11.8, 0.0, 0.0, 0.0], "RPBE": [8.1, 8.1, 9.2, 0.0, 0.0, 0.0]}, "relaxation_volume_Å3": {"PBEsol": 14.1, "r²SCAN": 15.0, "RPBE": 14.4}, "slopes_of_the_formation_energy": {"meV_per_%_of_biaxial_strain": {"(0 0 1)": {"PBEsol": -111, "r²SCAN": -120, "RPBE": -103}}, "meV_per_%_of_strain_under_uniaxial_stress": {"[1 0 0]": {"PBEsol": -36, "r²SCAN": -38, "RPBE": -33}}}, "agreement_of_the_methods": "Each of the defect's volumes and slopes has 3 methods. Of the 3 that aren't close to zero, they agree on every sign, and their range is a median 13% of the largest size.", "series_in_PBEsol": {"hydrostatic_pressure": {"volume_change_%": [-1.5, 0.0, 1.5], "pressure_GPa": [1.69, 0.0, -1.58], "defect": {"change_in_formation_energy_meV": [148, 0, -141], "mean_distance_from_Ta_to_its_2_nearest_Cu_Å": [2.458, 2.471, 2.483]}}, "biaxial_strain_on_(0 0 1)": {"strain_%": [-2.0, -1.0, 0.0, 1.0, 2.0], "stress_GPa": [-4.53, -2.26, 0.0, 2.13, 4.16], "volume_change_per_unit_strain": 1.33, "defect": {"change_in_formation_energy_meV": [264, 121, 0, -109, -223], "mean_distance_from_Ta_to_its_2_nearest_Cu_Å": [2.505, 2.488, 2.471, 2.454, 2.438]}}, "uniaxial_stress_along_[1 0 0]": {"strain_%": [-1.0, 0.0, 1.0], "stress_GPa": [-1.43, 0.0, 1.45], "volume_change_per_unit_strain": 0.44, "defect": {"change_in_formation_energy_meV": [38, 0, -36], "mean_distance_from_Ta_to_its_2_nearest_Cu_Å": [2.477, 2.471, 2.465]}}}, "run_times": ["PBEsol relaxation, in the DFT code (96 atoms): 20 s on 32 vCPUs (AMD EPYC).", "PBEsol relaxation and search for lower states of the perfect supercell, in the DFT code (96 atoms): 37 s on 32 vCPUs (AMD EPYC).", "PBEsol relaxation and search for lower states, in the DFT code (96 atoms): 320 s on 32 vCPUs (AMD EPYC).", "PBEsol relaxations and searches for lower states under strain of the perfect supercell, in the DFT code, 3 runs (96 atoms): 70 to 139 s each on 32 vCPUs (AMD EPYC).", "PBEsol relaxations and searches for lower states under strain, in the DFT code, 3 runs (96 atoms): 539 to 714 s each on 32 vCPUs (AMD EPYC, Intel Xeon).", "r²SCAN relaxation and search for lower states of the perfect supercell, in the DFT code (96 atoms): 51 s on 32 vCPUs (AMD EPYC).", "r²SCAN relaxation and search for lower states, in the DFT code (96 atoms): 404 s on 32 vCPUs (AMD EPYC).", "RPBE relaxation and search for lower states of the perfect supercell, in the DFT code (96 atoms): 33 s on 32 vCPUs (AMD EPYC).", "RPBE relaxation and search for lower states, in the DFT code (96 atoms): 314 s on 32 vCPUs (AMD EPYC)."]}